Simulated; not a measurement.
{"formula": "Ti4PN2", "space_group": "Cmcm", "property": "optical response and colour of a metal", "method": {"name": "r²SCAN", "program": "dft", "known_error": "In our tests on 21 metals, its reflectance near 633 nm missed the measured one by 4 percentage points in the median, but by 19 to 28 in copper, TiN and AuAl₂, and in an earlier test by 38 in VN."}, "notes": ["The spectrum is that of independent particles, without local fields or spin–orbit coupling. The free electrons' damping isn't calculated, but taken as 0.1 eV. The transitions between bands are smeared by 0.1 eV, and their lifetimes, which would smooth peaks and dips, are left out.", "A reflectance is a flat surface's at normal incidence, and the colour is that of its mirror reflection in daylight. They and ε are means over polarisations. The film is free-standing and has that mean ε, and the sunlight is AM1.5G. The sphere is far smaller than the wavelength, and a value for a range is a mean over photon energy.", "The lowest plasmon is taken as the first energy at which ε₁ rises through zero with an ε₂ under 2, or under 5 if that zero is sharp. The strongest peak of energy loss can lie far higher. Over 8 eV ε₁ often grazes zero, so the plasmon can be many eV wide, and another zero could have counted. Its energy hasn't been tested against measurement."], "values": {"unscreened_plasma_energy_of_free_electrons_eV": 2.91, "least_unscreened_plasma_energy_over_polarisations_eV": 2.22, "polarisation_of_plasmon_and_onset": "along a", "lowest_plasmon_eV": 20.11, "interband_onset_eV": null, "reflectance_percent": {"450 nm": 51, "550 nm": 58, "633 nm": 60, "650 nm": 60}, "permittivity_at_633_nm": {"ε1": -4.4, "ε2": 23}, "interband_ε2": {"0.5 eV": 69, "0.75 eV": 58, "1 eV": 44, "1.25 eV": 35, "1.5 eV": 31, "2 eV": 22, "3 eV": 12, "5 eV": 9.2}, "plasmonic_quality_−ε1/ε2_at_633_nm": 0.19, "colour_CIELAB": {"L*": 80, "a*": 0, "b*": 6, "C*": 6}, "sunlight_absorbed_by_an_opaque_piece_percent": 40, "daylight_through_a_10_nm_film_percent": 24, "width_of_hyperbolic_range_eV": 0.0, "absorption_of_a_small_sphere_in_water_um2_per_um3": {"400 to 700 nm": 18, "700 to 1350 nm": 4.4}, "mean_interband_ε2_from_800_to_2500_nm": 46}, "structure": {"cell": {"a": 3.172, "b": 9.975, "c": 10.451}, "sites": [["Ti", "4a", 0, 0, 0], ["Ti", "4c", 0, 0.424, 0.25], ["Ti", "8f", 0, 0.2679, 0.609], ["P", "4c", 0, 0.1073, 0.25], ["N", "8f", 0, 0.3638, 0.0626]], "relaxed_in": "r²SCAN", "starting_structure": "a calculated one from the Alexandria database"}, "ground_state": {"method": "r²SCAN", "program": "dft", "energy_above_hull_meV_per_atom": 61, "magnetic_order": "none"}, "notes_on_the_results": {"notes": ["The DFT code found the electrons' ground state again for the spectrum, with its own PAW datasets, at the structure that an earlier build had relaxed. The spectrum's ε₁ includes, at each photon energy, the part from the empty bands above those that are summed, and from the atoms' cores where their datasets allow that.", "The free electrons' plasma energy is 2.91 eV (3.5 along a, 2.2 along b and 2.9 along c). The plasmon is given for light polarised along a, where the crystal conducts best. That polarisation's ε₁ first rises through zero at 1.59 eV, but with an ε₂ of 24 that is too damped to count as a plasmon. The lowest zero that is sharp, or has little loss, is the plasmon at 20.11 eV.", "Up to 8 eV, the mean ε₂ of the transitions between bands has a local peak of 9.2 at 4.9 eV. For light polarised along a, the ε₂ of the transitions between bands is already over 1 at 0.3 eV, the lowest energy that is looked at, so no onset is given. A clear window, in which it stays under 1 just above the plasmon, is looked for only where the plasmon lies under 5 eV.", "Between 0.5 and 5 eV, a small sphere of it in water absorbs with its most prominent peak at 3.55 eV, where its cross-section for each volume is 46 μm² per μm³ and ε is −1.3 + 6.5i for the polarisation that absorbs most. The sphere's plasmon needs ε₁ near −3.5 and a small ε₂.", "From 5.87 eV to 7.47 eV, ε₁ is negative for one polarisation and positive for another, and that is the widest of several such stretches. But to count as hyperbolic it has to be larger in size than ε₂ in both, and no such range is 0.05 eV wide. Within that stretch it comes nearest at 7.12 eV, where ε is 0.95 + 7.2i along a, −0.62 + 6.6i along b and −1.0 + 7.3i along c.", "ε₁ only grazes zero at the plasmon of 20.11 eV, so a small change in ε₁ would remove that crossing. At energies just above the plasmon it stays under 0.02, and it turns negative again at 20.27 eV. Its widest positive stretch after that is from 20.89 eV to the spectrum's end, at 24.00 eV."]}, "run_times": {"this_property": ["r²SCAN single point with independent-particle optics (14 atoms, 450 k-points, 95 empty bands, k·p interpolation between 225 of the k-points): 3.3 min on 16 vCPUs (Intel Xeon)."]}}